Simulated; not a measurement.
{"material": "amorphous Ge₂₆Si₂₃Te₅₁", "nominal_atomic_percent": {"Ge": 26.0, "Si": 23.0, "Te": 51.0}, "how_its_cells_were_made": "A learned potential (a NEP) cooled 6 melts of about 100 atoms (starting temperature 1200 K) at 0.7 K/ps, under 0.3 GPa, and another, PET-MAD, annealed them. VASP, in r²SCAN+rVV10 without spin, then relaxed each glass's atoms and volume at 0 K. The melts were cooled under a load, which was chosen to bring six trial glasses near their measured densities. So fast a quench leaves more disorder than a real glass has, and the composition may really crystallise or unmix.", "cell": "Number 2 of 6. One cell's values scatter about the glass's.", "atoms_in_the_cell": {"Ge": 26, "Si": 23, "Te": 51}, "structure": {"method": "A learned potential's quench, last relaxed in r²SCAN+rVV10 by our DFT code.", "cubic_cell_side_angstrom": 14.666, "positions_angstrom": {"Ge": [[4.39, 12.7, 5.49], [11.77, 0.5, 0.79], [7.53, 11.77, 9.31], [10.98, 1.0, 7.62], [5.66, 8.05, 6.65], [6.11, 12.45, 2.23], [0.51, 0.64, 11.26], [4.24, 11.64, 11.41], [6.51, 12.64, 11.43], [0.39, 0.35, 7.41], [0.53, 7.55, 7.87], [14.41, 6.79, 5.41], [11.95, 1.78, 12.06], [11.87, 10.97, 3.46], [3.54, 0.01, 1.09], [2.21, 13.23, 10.92], [14.11, 6.63, 14.02], [12.45, 2.66, 6.15], [1.31, 10.31, 13.75], [2.91, 14.17, 13.34], [8.59, 6.12, 7.87], [0.95, 2.21, 14.47], [2.43, 8.1, 4.68], [1.5, 9.47, 11.36], [13.19, 8.71, 4.01], [4.44, 0.27, 6.73]], "Si": [[8.04, 7.89, 6.37], [4.37, 9.41, 8.25], [11.86, 4.28, 9.46], [8.84, 13.86, 14.15], [9.84, 9.2, 8.94], [1.89, 3.7, 5.96], [3.79, 9.42, 10.58], [6.15, 7.38, 3.22], [11.0, 5.78, 7.87], [6.88, 4.47, 7.27], [2.98, 6.66, 13.29], [0.04, 2.67, 6.96], [6.6, 1.19, 7.6], [11.07, 8.97, 0.61], [0.36, 7.63, 10.4], [13.18, 13.96, 4.28], [11.72, 7.89, 8.59], [7.22, 0.85, 13.94], [12.69, 7.66, 10.71], [6.29, 5.5, 0.09], [11.51, 9.25, 12.03], [8.23, 2.99, 14.11], [5.07, 5.73, 6.28]], "Te": [[12.74, 10.35, 13.92], [2.13, 9.61, 7.03], [9.66, 10.37, 2.12], [5.12, 11.82, 8.1], [11.28, 12.71, 5.37], [0.33, 11.51, 10.25], [11.99, 5.26, 5.59], [5.81, 0.49, 11.91], [0.14, 14.4, 13.83], [4.7, 5.38, 3.78], [6.91, 13.09, 4.72], [13.23, 9.4, 7.34], [0.84, 9.88, 3.4], [6.28, 7.97, 0.78], [14.34, 3.75, 9.22], [11.77, 5.51, 11.65], [2.07, 1.89, 2.11], [3.86, 11.26, 13.94], [10.21, 2.42, 9.93], [1.77, 7.94, 0.45], [13.34, 12.78, 2.04], [10.61, 11.04, 10.47], [10.74, 3.08, 14.21], [9.73, 8.02, 13.37], [3.89, 4.73, 0.05], [6.08, 3.1, 9.24], [5.07, 9.38, 4.41], [0.78, 13.52, 5.35], [8.48, 6.91, 4.1], [0.9, 4.83, 3.94], [6.08, 0.55, 1.6], [9.09, 10.15, 6.72], [2.52, 2.19, 12.36], [7.37, 4.82, 12.56], [13.98, 4.12, 0.45], [9.47, 14.3, 1.87], [12.7, 1.7, 3.68], [4.9, 7.55, 11.87], [3.38, 12.68, 2.74], [2.96, 5.29, 7.66], [2.69, 0.42, 8.78], [8.33, 14.13, 8.33], [7.74, 11.69, 13.56], [3.72, 2.19, 5.06], [11.1, 13.98, 12.93], [7.84, 2.62, 5.86], [7.54, 4.0, 1.67], [8.11, 7.65, 9.98], [13.0, 14.2, 8.78], [1.21, 5.62, 11.74], [12.38, 7.15, 1.79]]}}, "density": {"method": "The volume that VASP's r²SCAN+rVV10 gave after the learned potential's quench.", "known_error": "It was about 4% under the measured density in 32 chalcogenide glasses and films.", "g_per_cm3": 4.76}, "thermal_conductivity": {"method": "Calculated by the harmonic theory of Allen and Feldman, in r²SCAN+rVV10 without spin, by our plane-wave PAW DFT code. That relaxed the cell's atoms again at its volume, to 0.003 eV/Å, and found its force constants by perturbation theory, at 300 eV and Γ. They were interpolated to 4×4×4 wavevectors, with the long-ranged forces of the Born charges. A mode's diffusivity sums its couplings to the others by the heat flux, and we gave that sum's delta function a Gaussian's standard deviation of 0.37 meV, which is four spacings of the lower half of the modes. The modes have Bose–Einstein statistics, and the structure is frozen at every temperature. Anharmonicity, the long free paths of sound waves, any electrons' heat and a film's interfaces are left out.", "known_error": "It usually reads low, and it failed its check on changes. For about 35 chalcogenide glasses and films at room temperature, it gave a median of about 0.75 of the measured value, and 0.6 to 1.15 for eight in ten. Most bulk selenides read about 0.7, as did Ge₂Sb₂Te₅, the best-measured film, while one laboratory's films and two Te-rich glasses mostly read high. It followed the changes among bulk Ge–Ga–Se glasses, but among like tellurides it did worse than assuming none. Other temperatures are unchecked, and many such glasses soften or crystallise below 600 K.", "at_300_k_w_per_m_k": 0.146, "along_x_y_and_z_at_300_k_w_per_m_k": [0.153, 0.141, 0.143], "by_temperature_w_per_m_k": {"100 K": 0.132, "150 K": 0.139, "200 K": 0.143, "250 K": 0.145, "300 K": 0.146, "400 K": 0.147, "500 K": 0.147, "600 K": 0.148}}, "dielectric_response": {"method": "Perturbation theory in r²SCAN+rVV10 by our DFT code, on one shifted k-point, with the ions' part from the harmonic modes at Γ. One soft mode can dominate that part in a cell.", "known_error": "These weren't checked against measurements, and defect levels in a quenched cell's gap can inflate them. In 99 chalcogenide cells the electronic constant was a median 6% above that of a method in VASP, and the static one 9%. In this cell, the program warned that the k-points may be too few for this response.", "electronic_dielectric_constant": 13.5, "static_dielectric_constant": 21.2, "mean_born_charges_e": {"Ge": 1.57, "Si": 1.31, "Te": -1.39}}, "run_times": ["r²SCAN+rVV10 relaxation, perturbation theory with a field and Allen–Feldman sums in our DFT code (100 atoms): 874 s on 16 vCPUs (AMD EPYC)."]}